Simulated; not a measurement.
{"formula": "AlAs", "space_group": "F-43m", "property": "the gap and the moments in a hybrid functional", "method": {"name": "a hybrid functional, starting from the crystal as relaxed in r²SCAN", "program": "dft", "settings": {"hybrid": "r2SCAN0"}, "run_in": "r²SCAN0", "as_run": ["The DFT code calculated the crystal as relaxed in r²SCAN, with no atom moved, in r²SCAN0, which has 25% exact exchange at every range, with the rest of exchange and correlation from r²SCAN."], "in_general": "Bands and any moments are made self-consistent in the hybrid from the ground state's magnetic order, with atoms held and without spin–orbit coupling. The less a crystal screens, the more exact exchange it needs. In our tests against 125 nonmagnetic solids' measured gaps, HSE06 was mostly nearer where PBE0 gave under 5 eV, which averaged 0.5 too wide. PBE0 was nearer above. Beyond 6.5 eV both fell short. The DFT code gives the levels and the moments, and our own scripts find the band edges among them."}, "notes": ["The DFT code calculated the crystal as relaxed in r²SCAN, with no atom moved, in r²SCAN0, which has 25% exact exchange at every range, with the rest of exchange and correlation from r²SCAN."], "structure": {"cell": {"a": 5.678}, "sites": [["Al", "4a", 0, 0, 0], ["As", "4c", 0.25, 0.25, 0.25]], "relaxed_in": "r²SCAN", "starting_structure": "a measured one from the Crystallography Open Database"}, "values": {"band_gap_by_r²SCAN0_in_eV": 2.95}, "notes_on_the_results": {"notes": ["Band gap (r²SCAN0): 2.95 eV, indirect, from Γ to X. The least direct gap is 3.86 eV, at Γ. r²SCAN's own gap is 1.81 eV, and its least direct gap is 2.63 eV."]}, "run_times": {"this_calculation": ["r²SCAN0 single point with band energies (2 atoms, 6×6×6 k-mesh, bands at 1 k-point): 5 s on 16 vCPUs (Intel Xeon)."]}}